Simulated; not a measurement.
{"formula": "Ca2In2O5", "space_group": "Ima2", "property": "Seebeck coefficient against doping and temperature", "of": {"carriers": "electrons"}, "method": {"name": "Boltzmann equation at a constant relaxation time, on HSE06's bands with spin–orbit coupling, as our own script fitted them to its levels and r²SCAN's", "program": "The DFT code and BoltzTraP2 26.3.1", "known_error": "In our only tests with gaps over 1 eV in r²SCAN, on three oxides and TiCoSb, whose gaps reach 2.2 eV, it fell short of all 14 measured coefficients, typically by a third."}, "notes": ["BoltzTraP2 interpolated the bands from 165 k-points that symmetry leaves distinct, and misses further points near the edges by about 1 meV.", "Each mass is that of one parabolic band with as many electrons and the same conductivity or Seebeck coefficient.", "The values without an axis are for grains of all orientations side by side.", "While one sign of carrier conducts, the coefficient depends on how the relaxation time changes with energy, and not on its length. The second set of values has scattering in proportion to the density of states, which in doped crystals missed measurements by more, nearly always falling short, and sometimes had the wrong sign.", "The highest power factor is sought among the dopings of 10¹⁷ to 10²¹ per cm³ that give the coefficient the carriers' own sign, and leave the Fermi level within 0.5 eV of the gap.", "Doping only moves the Fermi level in the static crystal's bands, which is crude at 10²¹ per cm³. Phonon drag and polarons are left out, and whether the crystal can be so doped or so heated isn't calculated.", "The remaining notes are on the crystal's structure and ground state.", "The gap of an oxide of Zn, Cd, In or tetravalent Sn in r²SCAN is often half the real one."], "caution": "Some of these results are doubtful; see the notes after them.", "structure": {"cell": {"a": 15.039, "b": 5.889, "c": 5.76}, "sites": [["Ca", "8c", 0.1103, 0.0164, 0], ["In", "4a", 0, 0, 0.4731], ["In", "4b", 0.25, 0.547, 0.0196], ["O", "4b", 0.25, 0.619, 0.38], ["O", "8c", 0.0335, 0.7393, 0.2292], ["O", "8c", 0.1395, 0.1137, 0.4018]], "relaxed_in": "r²SCAN", "starting_structure": "a guess, made by putting other elements into another crystal's structure, and relaxing or resizing it with learned potentials"}, "values": {"net_doping_per_cm3": [1e+18, 1e+19, 1e+20, 1e+21], "seebeck_coefficient_microvolt_per_K": {"300 K": [-361, -175, -51, null], "600 K": [-452, -258, -97, null], "900 K": [-506, -310, -134, null]}, "seebeck_coefficient_with_scattering_by_density_of_states_microvolt_per_K": {"300 K": [-312, -134, -30, null], "600 K": [-401, -210, -62, null], "900 K": [-453, -259, -91, null]}, "seebeck_coefficient_by_axis_microvolt_per_K": {"a": {"300 K": [-361, -175, -50, null], "600 K": [-451, -257, -96, null], "900 K": [-505, -309, -132, null]}, "b": {"300 K": [-361, -175, -51, null], "600 K": [-451, -258, -97, null], "900 K": [-506, -310, -134, null]}, "c": {"300 K": [-361, -175, -51, null], "600 K": [-452, -258, -97, null], "900 K": [-506, -311, -136, null]}}, "conductivity_over_relaxation_time_1e18_per_ohm_m_s": {"300 K": [0.077, 0.76, 7.1, null], "600 K": [0.074, 0.74, 6.9, null], "900 K": [0.072, 0.71, 6.8, null]}, "conductivity_over_relaxation_time_by_axis_1e18_per_ohm_m_s": {"a": {"300 K": [0.08, 0.79, 7.3, null], "600 K": [0.077, 0.77, 7.2, null], "900 K": [0.074, 0.74, 6.9, null]}, "b": {"300 K": [0.072, 0.71, 6.5, null], "600 K": [0.069, 0.68, 6.4, null], "900 K": [0.066, 0.66, 6.3, null]}, "c": {"300 K": [0.08, 0.79, 7.4, null], "600 K": [0.077, 0.77, 7.2, null], "900 K": [0.075, 0.74, 7.1, null]}}, "fermi_level_above_the_conduction_band_bottom_eV": {"300 K": [-0.04, 0.03, 0.21, null], "600 K": [-0.14, -0.01, 0.19, null], "900 K": [-0.26, -0.08, 0.17, null]}, "conductivity_mass_in_electron_masses": {"300 K": [0.36, 0.37, 0.4, null], "600 K": [0.38, 0.38, 0.41, null], "900 K": [0.39, 0.4, 0.42, null]}, "seebeck_mass_in_electron_masses": {"300 K": [0.36, 0.36, 0.37, null], "600 K": [0.36, 0.36, 0.37, null], "900 K": [0.37, 0.37, 0.37, null]}, "highest_power_factor_over_relaxation_time_1e10_W_per_m_K2_s": {"300 K": 2.5, "600 K": 6.8, "900 K": 12}, "doping_at_that_power_factor_per_cm3": {"300 K": 2e+19, "600 K": 5e+19, "900 K": 1e+20}, "seebeck_coefficient_at_that_power_factor_microvolt_per_K": {"300 K": -132, "600 K": -132, "900 K": -137}, "gap_of_these_bands_eV": 2.37}, "ground_state": {"method": "r²SCAN", "program": "dft", "energy_above_hull_meV_per_atom": 101, "magnetic_order": "none"}, "notes_on_the_results": {"notes": ["The bands are r²SCAN's, corrected by a fit to HSE06's own levels at 36 k-points. Near the edges the fit misses a point that is left out of it by about 1 meV, on average.", "The bands have a gap of 2.37 eV, against a gap of 1.52 eV in r²SCAN with spin–orbit coupling.", "Within 0.3 eV of their bottom, the conduction bands have minima at Γ (one valley).", "A null Seebeck coefficient at one doping is where the Fermi level would lie over 0.5 eV beyond the gap, which wasn't calculated.", "The remaining notes are on the crystal's structure and ground state.", "Another structure of this formula, one from the Materials Project in space group Pnma, lies 31 meV per atom below the crystal."]}, "run_times": {"this_property": ["r²SCAN+SOC single point with band energies, 4 runs (18 atoms, 32 k-points): from 33 s (bands at 6 k-points) to 65 s (bands at 70 k-points) on 16 vCPUs, summing to 3.0 min.", "Gaussian-process model of a hybrid's correction to the bands, 3 runs: 1 to 2 s each on 4 vCPUs (AMD EPYC), summing to 4 s.", "HSE06+SOC single point with band energies, 2 runs (18 atoms, 16 k-points, light settings): 4.3 min (bands at 12 k-points) and 8.2 min (bands at 18 k-points) on 16 vCPUs (Intel Xeon).", "BoltzTraP2, band interpolation and Boltzmann transport (18 atoms, 12 bands, 165 irreducible k-points): 6 s on 4 vCPUs (AMD EPYC).", "BoltzTraP2, band interpolation and search for valleys (18 atoms, 12 bands, 165 irreducible k-points): 3 s on 4 vCPUs (AMD EPYC).", "Together these used 4.1 vCPU-hours."]}}